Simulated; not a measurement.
{"formula": "Ti3Ru2", "space_group": "P4/mmm", "property": "Bader charges", "method": {"name": "r²SCAN, with Bader's analysis of the density", "program": "our DFT code", "known_error": "In our tests on over 100 crystals, our DFT code's and VASP's mean charges of an element differed by 0.01 e in the median, and by about 0.3 e at most, in perchlorates, where our DFT code's match a calculation with all the electrons."}, "notes": ["Sites are numbered by element in the order of the structure's list, and are given only where an element's atoms differ by 0.05 e or more.", "A Bader charge is not an oxidation state: in a salt it's usually smaller, and in an alloy it also counts how the atoms share the space.", "Our own script averages the atoms' charges, and gives any maximum of the density on a bond between two like atoms of a non-metal or metalloid to those atoms.", "Electrons between the atoms, as in an electride, count as an atom's unless the density has a maximum there."], "caution": "The crystal's structure or ground state is in some doubt; see the notes after the results.", "values": {"mean_charges_e": {"Ti": 1.02, "Ru": -1.54}, "charges_of_unlike_sites_e": {"Ti1": 1.45, "Ti2": 0.09, "Ti3": 1.44, "Ti4": 0.86, "Ru1": -1.46, "Ru2": -1.61}, "mean_basin_volumes_Å3": {"Ti": 11.4, "Ru": 20.2}}, "structure": {"cell": {"a": 3.066, "c": 15.89}, "sites": [["Ti", "1a", 0, 0, 0], ["Ti", "1d", 0.5, 0.5, 0.5], ["Ti", "2g", 0, 0, 0.1932], ["Ti", "2g", 0, 0, 0.3845], ["Ru", "2h", 0.5, 0.5, 0.0964], ["Ru", "2h", 0.5, 0.5, 0.2901]], "relaxed_in": "r²SCAN", "starting_structure": "a calculated one from the Alexandria database"}, "ground_state": {"method": "r²SCAN", "program": "our DFT code", "energy_above_hull_meV_per_atom": 25, "magnetic_order": "none"}, "notes_on_the_results": {"notes": ["The remaining notes are on the crystal's structure and ground state.", "The crystal lies 25 meV per atom above another structure of this formula, one from our own calculations in space group I4/mmm."]}, "run_times": {"this_property": ["Our DFT code, r²SCAN single point with Bader charges (10 atoms, 576 k-points): 25 s on 4 vCPUs (AMD EPYC)."]}}